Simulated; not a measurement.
{"formula": "U3Ni2P4", "space_group": "C2/m", "property": "plasma frequency and Fermi velocity", "method": {"name": "r²SCAN", "program": "The DFT code and BoltzTraP2 26.3.1", "known_error": "In our tests on 28 metals, its plasma frequencies missed the measured ones by 13% in the median and were mostly too high, most of all in the magnets Fe and FeSn, at 1.7 and 2.6 times the measured."}, "notes": ["BoltzTraP2 interpolated the bands from 357 irreducible k-points. The sums over the Fermi surface are at 300 K, without spin–orbit coupling. The plasma frequency is Drude's, unscreened. All electrons are taken to have one mean free path λ, which isn't calculated. Correlations that make electrons heavier are left out.", "In reality an actinide's 5f bands are much changed by spin–orbit coupling and by correlation, which are left out, so these figures are only a rough guide wherever those bands reach the Fermi level.", "These are the figures of the magnetic order that is given, and can change much with that order.", "The remaining notes are on the crystal's structure and ground state.", "A partly filled 5f shell has several states in r²SCAN, and a calculation can end in one that is up to 0.1 eV per atom above the lowest, with another gap and another ranking of the magnetic orders. In our tests, r²SCAN's volumes for metals with moments on uranium ran from 4% too small to 7% too large.", "DFT can miss strong correlation in the 5f bands of uranium, so the real states at the Fermi level may be quite different.", "r²SCAN can give a metal moments that are too large, or that the real one lacks, and can choose the wrong order."], "caution": "The crystal's structure or ground state is in some doubt; see the notes after the results.", "values": {"plasma_frequency_eV": 1.85, "rms_fermi_velocity_1e5_m_per_s": 1.79, "resistivity_times_mean_free_path_1e-16_ohm_m2": 28.2, "lowest_plasma_frequency_eV": 1.7, "highest_plasma_frequency_eV": 2.05, "resistivity_times_mean_free_path_along_best_axis_1e-16_ohm_m2": 25.2, "resistivity_times_mean_free_path_along_worst_axis_1e-16_ohm_m2": 30.6, "spin_polarisation_of_current_percent": 17}, "structure": {"cell": {"a": 12.371, "b": 3.764, "c": 8.223, "beta": 122.8}, "sites": [["U", "2a", 0, 0, 0], ["U", "4i", 0.3813, 0, 0.2868], ["Ni", "4i", 0.3148, 0, 0.6239], ["P", "4i", 0.0937, 0, 0.3971], ["P", "4i", 0.3139, 0, 0.8971]], "relaxed_in": "r²SCAN", "starting_structure": "a calculated one from the Alexandria database"}, "ground_state": {"method": "r²SCAN", "program": "dft", "energy_above_hull_meV_per_atom": 86, "magnetic_order": "ferromagnetic", "kind_of_order_is_decided_in_this_method": false}, "notes_on_the_results": {"notes": ["The plasma frequency is 2.05 eV along a, 1.79 along b and 1.70 normal to the ab plane, with a root mean square of 1.85.", "The resistivity times λ is 25.2 × 10⁻¹⁶ Ω m² at 2° from a, 29.5 along b and 30.6 at 2° from the normal to the ab plane, with a harmonic mean of 28.2.", "The mean plasma frequency is 1.42 eV for the majority spin and 1.19 eV for the minority spin, which add in squares. In these sums the two spins have 0.57 and 0.16 states per eV and atom, with root-mean-square velocities of 1.56 and 2.43 × 10⁵ m/s. With one relaxation time, the current's spin polarisation is 17%, in favour of the majority spin.", "The remaining notes are on the crystal's structure and ground state.", "The ground state's moments on uranium are the spins alone, without the orbital moments that spin–orbit coupling brings. The real moments on uranium, and their order, may be quite different, and in many such metals they vanish.", "The magnetic order is undecided, since the lowest states are too close to rank with confidence."]}, "run_times": {"this_property": ["r²SCAN single point with band energies, 3 runs (9 atoms, 540 k-points, spin-polarised): from 30 s (bands at 128 k-points) to 67 s (bands at 357 k-points) on 16 vCPUs (Intel Xeon), summing to 2.3 min.", "BoltzTraP2, band interpolation and Boltzmann transport, 2 runs (9 atoms, 17 bands): 7 s (128 irreducible k-points) and 8 s (357 irreducible k-points) on 4 vCPUs (AMD EPYC).", "Together these used 38 vCPU-minutes."]}}